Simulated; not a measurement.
{"material": "amorphous SiO₂/largely crystalline HfO₂ with an oxide layer of 75% Nb and 25% Y", "family": "dipole layers between amorphous silica and largely crystalline hafnia", "design": {"dopant": "Y", "codopant": "Nb", "share": 75}, "added_cations_1e14_per_cm2": {"Nb": 5.44, "Y": 1.81}, "method": "Learned potentials made this structure. NEP89 quenched the two films, and PET-MAD relaxed them, and then, with every mass set to 25 u, melted the middle of the stack at 5000 K, held it at 3200 K for 4.5 ps, cooled it to 1400 K in 9 ps and then to 100 K, and relaxed it. r²SCAN at 500 eV (PAW, Γ point, dipole correction) then relaxed it for up to 12 steps, towards 0.12 eV/Å. Atoms tagged 0 stayed where the potentials put them, and those tagged 2 moved as one body. The undoped stacks' and crystalline oxides' values were calculated beforehand in the DFT code, with the same PAW files. A threshold shift is the vacuum step of a blank, which is the same stack with a layer of HfO₂, less this stack's.", "check_against_measurements": "This method missed its check: for six elements, differences between mean shifts were 0.32 V off, where 0.25 was allowed and predicting no change gives 0.44. That supports a large change's direction, and not its size. The other quantities are unchecked. No measured shift was compared for Nb. Measured with Y alone, in other stacks: −0.14 V for 0.1 nm of its oxide, and −0.22 V for 0.7 nm (Zheng et al., IEEE Transactions on Electron Devices, 2022).", "limits": "There is no silicon channel, gate metal or fixed charge, and the layer was put at the interface by hand. The potentials have no explicit long-range electrostatics. PET-MAD's energies favour large dipoles more than r²SCAN's do, so it probably exaggerates differences between layers. The slab's free faces can set its gap. The melt's height is fixed by an assumed volume for each oxide, which the added thickness mostly repeats.", "note": "This is one small glass. Its step scatters from glass to glass by 0.6 to 1.2 V, depending on the layer, so only the mean of many is a prediction. A state's shares are as the DFT code divides it among the atoms, and another division would give other shares.", "zero_of_the_shifts": "The blank only adds HfO₂ to HfO₂, which should shift nothing, yet its vacuum step lies 0.26 ± 0.05 V from that of the stack with no layer, for an unknown cause. So the zero of these shifts is unsure by about that much, and those from the blank were mostly more negative than the measured ones. This layer's mean shift is negative from the blank and positive from the stack with no layer, so the calculation doesn't show which way it moves a threshold.", "threshold_shift_of_all_cells_V": {"mean": -0.268, "standard_error": 0.062, "cells": 126, "mean_from_the_stack_with_no_layer": 0.007}, "r2SCAN": {"vacuum_step_hafnia_less_silica_eV": -1.334, "slab_gap_eV": 3.527, "highest_filled_state_shares": {"O": 0.94, "Si": 0.01, "Hf": 0.02, "Nb": 0.02, "Y": 0.01}, "lowest_empty_state_shares": {"O": 0.31, "Si": 0.0, "Hf": 0.1, "Nb": 0.59, "Y": 0.0}, "threshold_shift_V": -0.258, "largest_force_left_eV_per_angstrom": 0.076, "dopants": {"Nb": {"effective_coordination_number": 4.93, "oxygen_bond_angstrom": 1.937, "share_of_its_oxygens_on_Si": 0.16, "share_of_its_oxygens_on_Hf": 0.6}, "Y": {"effective_coordination_number": 5.39, "oxygen_bond_angstrom": 2.314, "share_of_its_oxygens_on_Si": 0.3, "share_of_its_oxygens_on_Hf": 0.4}}, "Si_O_Si_bridges": 44, "oxygens_on_one_Si": 8, "O_O_bonds": 0}, "structure_from_the_learned_potentials": {"cell_angstrom": [10.5, 10.5, 30.0], "elements": "O O O Si O O Si O O Si Si Si O O Si Si O Si O Si O Si Si Si O O Si O Si O O O Si Si O O Si O O Si O O Si O O O O O O O O O O Si O Si Si O O Si O O O O O O O O Si O O O O O O O Hf Hf Hf Hf Hf Hf O Hf O Hf O O O O Hf O Hf O O O Hf O O Hf O O O O O O Hf Hf O O O O Hf Hf O O O O O O O O O O Hf O O O O O Hf Hf Hf Hf O Hf O Hf O O O O O Hf O O Nb O O O Nb O Nb O O Nb Nb Y O O O O O O Nb O O O Y O", "tags": "10010000100000111011110111110010001010000100001011110011000110000111010121122221211111121222112222112211111121212121211121222121221122221212122111111111111111111111111111", "positions_angstrom": [[0.301, 1.814, 12.43], [1.394, 6.51, 7.648], [8.62, 4.161, 5.39], [0.287, 6.508, 11.293], [8.257, 10.079, 8.93], [5.277, 7.773, 5.862], [3.845, 8.242, 6.43], [9.301, 0.424, 6.829], [5.528, 8.174, 10.383], [4.896, 7.31, 9.141], [1.675, 0.043, 9.016], [8.517, 4.153, 8.518], [9.757, 8.275, 7.562], [2.667, 0.768, 7.979], [8.552, 10.144, 10.55], [7.044, 2.334, 11.236], [5.768, 2.042, 12.204], [6.628, 7.547, 6.716], [4.095, 6.166, 10.028], [0.796, 0.445, 11.77], [4.143, 1.927, 10.136], [6.632, 7.892, 11.543], [4.367, 3.67, 6.433], [3.099, 9.327, 12.554], [10.081, 10.116, 11.046], [9.729, 5.289, 11.808], [8.16, 5.125, 11.353], [0.11, 7.567, 12.487], [2.022, 5.938, 6.265], [6.277, 7.185, 8.283], [7.879, 8.857, 11.245], [3.202, 4.806, 6.299], [3.911, 0.792, 6.968], [8.727, 9.536, 7.48], [6.515, 2.718, 9.75], [3.847, 7.892, 8.034], [10.473, 7.236, 14.105], [3.892, 2.138, 6.01], [4.679, 3.568, 8.022], [0.535, 7.675, 8.368], [0.061, 2.708, 6.559], [7.804, 3.628, 11.916], [7.195, 4.681, 6.061], [7.486, 8.92, 6.648], [1.434, 8.998, 8.612], [0.747, 5.16, 5.548], [7.403, 7.622, 17.825], [3.81, 9.864, 6.188], [10.477, 7.125, 9.821], [7.934, 1.02, 11.148], [5.966, 8.213, 12.963], [3.247, 2.581, 12.438], [7.202, 4.192, 7.599], [10.064, 4.243, 6.21], [7.18, 6.344, 11.686], [3.25, 6.294, 11.464], [5.148, 2.332, 8.951], [7.341, 6.294, 6.0], [0.371, 0.977, 8.815], [4.238, 1.565, 11.706], [1.962, 0.36, 10.566], [2.702, 7.331, 5.676], [9.688, 4.899, 7.661], [8.979, 2.593, 8.635], [5.714, 4.137, 5.583], [1.721, 5.784, 11.193], [3.778, 5.363, 12.688], [8.213, 5.044, 9.773], [9.943, 1.676, 7.683], [3.099, 7.921, 11.731], [5.21, 1.019, 7.964], [4.144, 10.476, 12.017], [9.935, 0.857, 24.61], [0.648, 5.791, 14.377], [10.0, 4.478, 20.899], [1.186, 3.25, 22.594], [2.938, 4.667, 23.075], [1.185, 2.005, 24.181], [8.191, 7.249, 24.185], [1.158, 3.353, 20.247], [6.438, 4.668, 23.074], [8.195, 3.245, 20.461], [3.072, 4.228, 20.807], [9.81, 5.703, 19.014], [1.855, 3.626, 14.43], [2.441, 8.871, 15.726], [5.837, 7.365, 19.871], [8.197, 8.498, 22.602], [2.516, 0.119, 16.86], [1.187, 5.778, 22.794], [9.938, 9.913, 23.088], [1.189, 8.499, 22.601], [9.995, 0.433, 19.139], [2.464, 7.198, 16.574], [9.941, 8.546, 24.564], [2.937, 8.547, 24.558], [8.187, 2.002, 24.18], [2.935, 3.3, 24.55], [3.281, 7.219, 20.603], [5.406, 4.674, 16.807], [9.936, 3.298, 24.555], [4.686, 0.529, 22.791], [9.984, 9.46, 20.934], [8.426, 9.826, 18.926], [6.42, 9.67, 21.017], [2.861, 9.843, 20.923], [4.643, 8.838, 20.563], [4.592, 5.706, 20.035], [4.689, 5.782, 22.786], [9.3, 1.54, 17.538], [6.434, 3.299, 24.545], [4.148, 9.23, 18.648], [2.935, 9.916, 23.084], [8.067, 8.572, 20.368], [2.942, 6.105, 24.603], [6.247, 4.566, 20.958], [8.189, 0.525, 22.795], [0.803, 6.838, 19.541], [6.365, 0.397, 14.318], [1.123, 9.583, 18.903], [2.936, 0.859, 24.606], [8.904, 6.979, 14.51], [1.184, 0.527, 22.797], [4.684, 3.255, 22.591], [6.436, 9.916, 23.083], [6.756, 1.938, 20.379], [6.438, 6.105, 24.602], [0.958, 4.361, 18.594], [8.192, 3.25, 22.593], [8.189, 5.778, 22.791], [5.428, 7.818, 17.609], [5.008, 2.749, 20.419], [4.685, 2.005, 24.175], [4.69, 7.251, 24.181], [9.937, 6.103, 24.607], [9.938, 4.665, 23.079], [8.534, 3.958, 18.606], [1.188, 7.25, 24.186], [5.033, 3.945, 18.821], [6.44, 8.547, 24.555], [1.469, 1.599, 19.242], [4.688, 8.504, 22.599], [6.434, 0.858, 24.604], [1.372, 8.335, 20.522], [7.273, 8.606, 15.486], [6.371, 2.651, 16.643], [2.761, 0.216, 18.666], [1.644, 10.007, 12.816], [4.699, 9.076, 16.183], [0.674, 8.451, 14.906], [8.0, 6.76, 16.205], [9.748, 1.967, 20.413], [8.661, 3.071, 16.693], [3.656, 4.493, 15.915], [10.21, 3.749, 16.026], [6.189, 2.307, 14.815], [3.618, 3.764, 13.944], [10.298, 3.518, 13.705], [3.624, 8.957, 14.046], [4.463, 6.133, 18.088], [8.596, 6.732, 20.142], [9.672, 6.363, 17.098], [8.257, 2.61, 14.781], [4.066, 1.351, 19.414], [5.815, 9.172, 14.608], [5.698, 4.084, 14.401], [4.312, 2.052, 14.705], [7.563, 4.877, 16.403], [1.548, 5.218, 16.342], [5.87, 6.549, 16.05]]}, "structure_after_r2SCAN": {"cell_angstrom": [10.5, 10.5, 30.0], "elements": "O O O Si O O Si O O Si Si Si O O Si Si O Si O Si O Si Si Si O O Si O Si O O O Si Si O O Si O O Si O O Si O O O O O O O O O O Si O Si Si O O Si O O O O O O O O Si O O O O O O O Hf Hf Hf Hf Hf Hf O Hf O Hf O O O O Hf O Hf O O O Hf O O Hf O O O O O O Hf Hf O O O O Hf Hf O O O O O O O O O O Hf O O O O O Hf Hf Hf Hf O Hf O Hf O O O O O Hf O O Nb O O O Nb O Nb O O Nb Nb Y O O O O O O Nb O O O Y O", "tags": "10010000100000111011110111110010001010000100001011110011000110000111010121122221211111121222112222112211111121212121211121222121221122221212122111111111111111111111111111", "positions_angstrom": [[0.329, 1.824, 12.421], [1.394, 6.51, 7.648], [8.62, 4.161, 5.39], [0.299, 6.516, 11.285], [8.257, 10.079, 8.93], [5.277, 7.773, 5.862], [3.845, 8.242, 6.43], [9.301, 0.424, 6.829], [5.533, 8.187, 10.369], [4.896, 7.31, 9.141], [1.675, 0.043, 9.016], [8.517, 4.153, 8.518], [9.757, 8.275, 7.562], [2.667, 0.768, 7.979], [8.559, 10.135, 10.547], [7.051, 2.328, 11.215], [5.776, 2.061, 12.186], [6.628, 7.547, 6.716], [4.109, 6.161, 10.022], [0.808, 0.448, 11.766], [4.141, 1.94, 10.132], [6.645, 7.884, 11.518], [4.367, 3.67, 6.433], [3.118, 9.332, 12.522], [10.086, 10.128, 11.047], [9.732, 5.307, 11.803], [8.165, 5.126, 11.344], [0.143, 7.587, 12.469], [2.022, 5.938, 6.265], [6.277, 7.185, 8.283], [7.909, 8.826, 11.222], [3.202, 4.806, 6.299], [3.911, 0.792, 6.968], [8.727, 9.536, 7.48], [6.524, 2.709, 9.731], [3.847, 7.892, 8.034], [10.519, 7.267, 14.086], [3.892, 2.138, 6.01], [4.679, 3.568, 8.022], [0.535, 7.675, 8.368], [0.061, 2.708, 6.559], [7.819, 3.619, 11.885], [7.195, 4.681, 6.061], [7.486, 8.92, 6.648], [1.434, 8.998, 8.612], [0.747, 5.16, 5.548], [7.387, 7.705, 17.744], [3.81, 9.864, 6.188], [10.478, 7.122, 9.813], [7.918, 0.999, 11.146], [5.97, 8.216, 12.927], [3.252, 2.576, 12.441], [7.202, 4.192, 7.599], [10.064, 4.243, 6.21], [7.168, 6.33, 11.672], [3.26, 6.291, 11.453], [5.148, 2.332, 8.951], [7.341, 6.294, 6.0], [0.371, 0.977, 8.815], [4.245, 1.577, 11.7], [1.97, 0.361, 10.56], [2.702, 7.331, 5.676], [9.688, 4.899, 7.661], [8.979, 2.593, 8.635], [5.714, 4.137, 5.583], [1.729, 5.785, 11.184], [3.796, 5.363, 12.671], [8.224, 5.051, 9.766], [9.943, 1.676, 7.683], [3.109, 7.92, 11.711], [5.21, 1.019, 7.964], [4.163, 10.481, 11.988], [9.98, 0.872, 24.545], [0.716, 5.833, 14.354], [10.034, 4.519, 20.839], [1.231, 3.265, 22.529], [2.983, 4.683, 23.01], [1.231, 2.02, 24.117], [8.237, 7.265, 24.12], [1.194, 3.384, 20.191], [6.483, 4.684, 23.01], [8.237, 3.263, 20.404], [3.122, 4.234, 20.744], [9.849, 5.744, 18.966], [1.894, 3.642, 14.428], [2.495, 8.922, 15.69], [5.857, 7.378, 19.786], [8.242, 8.514, 22.538], [2.565, 0.196, 16.802], [1.232, 5.793, 22.73], [9.984, 9.929, 23.023], [1.234, 8.514, 22.537], [10.055, 0.467, 19.067], [2.584, 7.25, 16.527], [9.987, 8.561, 24.5], [2.982, 8.563, 24.493], [8.232, 2.018, 24.115], [2.98, 3.315, 24.485], [3.319, 7.233, 20.559], [5.456, 4.678, 16.759], [9.981, 3.314, 24.49], [4.732, 0.544, 22.726], [10.037, 9.496, 20.863], [8.476, 9.888, 18.854], [6.452, 9.687, 20.947], [2.901, 9.864, 20.866], [4.676, 8.845, 20.494], [4.637, 5.72, 19.971], [4.734, 5.797, 22.722], [9.385, 1.602, 17.488], [6.48, 3.314, 24.481], [4.139, 9.217, 18.582], [2.98, 9.931, 23.019], [8.109, 8.632, 20.294], [2.987, 6.12, 24.538], [6.29, 4.59, 20.894], [8.234, 0.541, 22.731], [0.853, 6.874, 19.46], [6.441, 0.43, 14.25], [1.179, 9.613, 18.83], [2.982, 0.874, 24.541], [8.952, 6.999, 14.481], [1.23, 0.542, 22.732], [4.73, 3.271, 22.527], [6.482, 9.932, 23.018], [6.799, 1.969, 20.337], [6.484, 6.121, 24.538], [1.004, 4.385, 18.544], [8.238, 3.265, 22.529], [8.235, 5.794, 22.726], [5.4, 7.825, 17.532], [5.05, 2.762, 20.358], [4.731, 2.02, 24.111], [4.735, 7.267, 24.116], [9.983, 6.119, 24.542], [9.984, 4.68, 23.015], [8.58, 3.988, 18.559], [1.234, 7.266, 24.121], [5.099, 3.934, 18.755], [6.485, 8.563, 24.49], [1.547, 1.642, 19.2], [4.733, 8.519, 22.534], [6.48, 0.874, 24.539], [1.411, 8.366, 20.452], [7.326, 8.643, 15.391], [6.437, 2.65, 16.597], [2.815, 0.261, 18.61], [1.663, 10.006, 12.802], [4.757, 9.139, 16.13], [0.721, 8.481, 14.891], [8.011, 6.813, 16.164], [9.803, 1.998, 20.344], [8.703, 3.123, 16.656], [3.696, 4.5, 15.885], [10.238, 3.822, 15.984], [6.258, 2.332, 14.761], [3.655, 3.769, 13.938], [10.352, 3.547, 13.683], [3.659, 8.975, 14.011], [4.482, 6.113, 18.029], [8.62, 6.794, 20.048], [9.685, 6.427, 17.072], [8.306, 2.661, 14.733], [4.168, 1.316, 19.373], [5.856, 9.218, 14.544], [5.736, 4.109, 14.371], [4.379, 2.063, 14.675], [7.599, 4.91, 16.386], [1.605, 5.269, 16.32], [5.894, 6.571, 15.985]]}, "run_times": ["melt and quench of 2 cells with the learned potential PET-MAD, 64 runs (170 atoms): 3,307 to 7,091 s each on 4 vCPUs (AMD EPYC, Intel Xeon).", "r²SCAN relaxation, 127 runs (170 atoms): 112 to 1,051 s each on 16 vCPUs (AMD EPYC, Intel Xeon).", "HSE06 single point, 4 runs (170 atoms): 429 to 949 s each on 16 vCPUs (AMD EPYC, Intel Xeon)."]}